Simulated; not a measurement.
{"formula": "RbTbCdTe3", "space_group": "Cmcm", "property": "band gap", "method": {"name": "HSE06, without phonons or spin–orbit coupling, but for the values that name the coupling", "program": "our DFT code", "known_error": "In our tests on six semiconductors with 4f electrons in the core, HSE06's gap was narrower than the measured one, mostly an edge of absorption, by 0.35 eV on average and by up to 0.6."}, "notes": ["Real 4f levels can lie within the gap, and absorb light below it.", "Coordinates of k are in the reciprocal axes of the conventional cell.", "The remaining notes are on the crystal's structure and ground state.", "Tb is calculated as trivalent, with its 4f electrons held in the core, so their moment and levels are left out. Its PAW file is pslibrary's, regenerated with an added f projector that was set by agreement with VASP.", "The ground state's values with spin–orbit coupling are our DFT code's without it, plus the changes that VASP finds in r²SCAN, since our DFT code can't add it with our PAW files that hold 4f electrons in the core."], "caution": "The crystal's structure or ground state is in some doubt; see the notes after the results.", "structure": {"cell": {"a": 4.488, "b": 15.999, "c": 11.753}, "sites": [["Rb", "4c", 0, 0.2484, 0.25], ["Tb", "4a", 0, 0, 0], ["Cd", "4c", 0, 0.5389, 0.25], ["Te", "4c", 0, 0.9289, 0.25], ["Te", "8f", 0, 0.3695, 0.5484]], "relaxed_in": "r²SCAN+rVV10", "starting_structure": "a calculated one from the Open Quantum Materials Database"}, "values": {"band_gap_eV": 2.16, "gap_type": "indirect", "valence_top_at": "Γ", "conduction_bottom_at": "zone-boundary point k = (0, 1, 0)", "least_direct_gap_eV": 2.22, "least_direct_gap_at": "Γ", "band_gap_with_spin_orbit_eV": 1.92, "least_direct_gap_with_spin_orbit_eV": 1.98}, "ground_state": {"method": "r²SCAN+rVV10", "program": "our DFT code", "energy_above_hull_meV_per_atom": 0, "band_gap_eV": 1.79, "band_gap_with_spin_orbit_eV": 1.55, "magnetic_order_without_4f_moments": "none"}, "notes_on_the_results": {"notes": ["The gap with spin–orbit coupling is HSE06's, less the 0.24 eV that the coupling takes from the gap in VASP's r²SCAN on this structure. That is only an estimate, and may be too wide, since VASP's band edges weren't searched for. The least direct gap with it is estimated in the same way. The coupling can't be added in our DFT code, since our PAW files with 4f electrons in the core are only scalar-relativistic.", "The remaining notes are on the crystal's structure and ground state.", "The ground state's band edges weren't searched for again with spin–orbit coupling, so its gap with that may be too wide."]}, "run_times": {"this_property": ["Our DFT code, HSE06 single point with band energies (12 atoms, 24 k-points, bands at 3 k-points): 2.4 min on 16 vCPUs (AMD EPYC)."]}}